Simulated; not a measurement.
{"film": "amorphous In–Ga oxide (In:Ga = 1:5)", "defect": "one H in an oxygen vacancy", "series": "Single H atoms in oxygen vacancies in amorphous In–Ga oxide (In:Ga = 1:5), from site to site", "method": "Plane-wave PAW DFT in our DFT code, at the one k-point (¼, ¼, ¼) and at the film's own fixed lattice. r²SCAN found the structures, with the middle of a smooth cutoff at 330 eV in the searches and then at 540 eV. HSE06, DD-PBE0 and HISS are single points at those structures, at 510 eV. DD-PBE0 has 1/ε∞ = 0.298 of exact exchange, by the film's calculated ε∞, and HISS is a double range-separated hybrid. An even number of electrons was relaxed without spin, and then tested for a lower magnetic state in r²SCAN, but in the hybrids only at saddles with a narrow gap. \"HSE06, relaxed\" is no single point, but has each structure converged again in HSE06. At each charge DFT relaxed starting structures about the site, and for a full shell that stayed there a learned potential proposed more. The lowest form at the site was taken, which needn't be the lowest in the cell. Where hops were searched, it then settled, step by step, into any lower minimum that it reaches with its electrons kept, either over less than 0.2 eV or, if that minimum is no hop away, by a way no higher than its lowest hop. Values are for the settled form unless they say otherwise. Only forms with the H on metal were searched, and a hydroxyl beside trapped electrons may lie lower. Further electrons count as the defect's if a metal within 4.2 Å of the H has a good share of them, so their trap may be a new bond beside it. Some starts at −1 moved metals or an O by 1 to 3 Å to make room for one, and how fast such a form arises is unknown. The learned potential followed up only the first round of those starts, and only where that gave a new or lower form. A formation energy has the Fermi level at the conduction edge, counts O from ½O₂ and H from ½H₂ at rest, and has Kumagai and Oba's correction for a charge's images. A level (q/q′) is the Fermi level at which those charges tie. Levels are counted from the same method's conduction edge in the perfect cell, with its atoms at rest, so a negative one is in the gap and a positive one in the band. That edge is at Γ, from a 2×2×2 mesh. Electrons that spread over more than a quarter of the atoms are the band's, and give no value. Atoms' shares and charges, lengths and harmonic wavenumbers are r²SCAN's. A free energy adds the ideal gas and three modes for each atom that comes or goes, and no other change in the film's vibrations or edges. To see whether the glass itself had relaxed, each full shell's form was undone, with any missing O put back in the best of up to 25 holes. A form one hop away wasn't, and may include such a gain. It's the end of one of the lowest few hops, and others may end lower. In, Ga and Zn count as bonded to O within 2.65, 2.35 and 2.5 Å, and to H within 2.45, 2.2 and 2.25. A bond to O is broken or made if it passes that by 0.15 Å on both sides. Coordinates are in Å from the O, the vacant site, the H or the middle of two H.", "film's_making": "The film is modelled by 8 cubic, periodic and stoichiometric cells of 180 atoms, with no surface and no hydrogen of their own. A learned potential cooled each from a melt, at 10 K/ps from 1,900 to 700 K, at no pressure. r²SCAN relaxed the cells to zero pressure, though a cube keeps a shear stress of about 1 GPa, and aged them: it put a vacancy (neutral, and +2) or a proton at each O, or a hydride beside each metal atom, relaxed, undid that and relaxed again, and kept any form that was over 0.04 eV lower with no O–O or metal–metal bond. A wider search can still find lower ones. A sputtered or ALD film isn't made so, and its structure may differ.", "known_errors": "At 34 sites r²SCAN's search was repeated with twice the effort and another seed. Of their 60 forms, 49 kept their energy within 0.05 eV. Seven came out lower, by up to 0.4 eV (about 30% of r²SCAN's gap), and four higher, by up to 0.75. Forms in five compositions were relaxed again in cells eight times as large, in r²SCAN at the lower cutoff and with no new search. Some bare vacancies then gave their electrons to the band, and fell by 0.4 to 1.5 eV (30% of r²SCAN's gap or more), so the small cell can hold forms that a film wouldn't. They were all three neutral ones whose filled level lay within 0.3 eV of the conduction edge, three of 13 from there to 0.7, and seven of nine at +1 within 0.6, but none of 13 deeper forms. With electrons kept at the defect, 39 levels moved by 0.05 eV (root mean square; 4% of that gap), and 81 formation energies by 0.06, but 20 others, in which more than five atoms move over 0.5 Å, by 0.18 (15%). At the same structures, 16 r²SCAN levels differed in VASP by 0.04 eV, and 40 formation energies by 0.07 (root mean squares; 3 and 5% of the gap). From each method's conduction edge, 29 levels lay on average 0.57 eV higher in r²SCAN than in the RPA with G₀W₀'s edge, and 0.40 higher in HSE06 (19 and 14% of G₀W₀'s gap). DD-PBE0's and HISS's differed from the RPA's by 2 and 5% of it (root mean squares), though their gaps are 17% wider. Those tests were made before starts that rearrange the film were added at −1. With about twice the starts, that form's energy then stayed within 0.05 eV at 11 of 16 sites, fell at two, by up to 0.7 eV (about half of r²SCAN's gap), and rose at three, by up to 0.5. In cells eight times as large, 20 forms with two electrons trapped beside one H were relaxed again too. Five of the nine whose filled level lay over r²SCAN's conduction edge or within 0.3 eV of it gave them to the band, but none of 11 deeper ones. With their electrons kept, their levels moved by 0.05 eV (root mean square; 3% of r²SCAN's gap). ", "lab_check": "We found no measured thermodynamic level or formation energy of this defect in an amorphous film, so those and their trends with composition are unchecked. In crystalline ZnO, r²SCAN makes H on an O site a shallow donor, as is observed. Five of hydrogen's harmonic wavenumbers in crystalline ZnO and In₂O₃ were 5.3% from measured ones in r²SCAN (root mean square, with the stretches' anharmonicity taken out), which just misses our bar of 5%. This defect's two were 8% low and 5% high. HSE06's gap of amorphous InGaZnO₄ is 21% under measured ones, and DD-PBE0's and HISS's are 8 to 9% over.", "cell": {"atoms": "In12 Ga60 O108", "side_Å": 12.98, "film's_density_g/cm³": 5.5}, "site": "cell 8, site 93 (InGa2), an O that was chosen at random, apart from its cell's others", "that_O_in_the_perfect_film": {"its_metals_(and_how_many_O_each_has)": "Ga at 1.82 Å (4 O), Ga at 1.85 Å (4 O), In at 2.13 Å (5 O)", "Bader_charge_e": -1.31, "electron's_potential_energy_over_the_mean_at_O_eV": -0.03, "atoms_within_3.5_Å_xyz": "O 0.00 0.00 0.00; Ga 1.16 -0.85 -1.12; Ga -1.20 1.25 0.62; In -0.95 -1.77 0.69; O -2.29 -0.18 1.27; O 0.70 -2.55 -0.42; O 1.64 1.01 2.43; O 1.85 1.68 -1.84; O 0.81 -0.91 -2.89; O 0.25 -1.97 2.46; O 0.55 3.12 0.21; O -1.99 2.45 -0.54; O 2.99 -0.78 -0.91; O -0.89 2.22 2.19; Ga 0.66 -0.29 3.19; O -2.61 -1.10 -1.66"}, "cell's_gap_eV": {"r²SCAN": 1.92, "HSE06": 3.04, "DD-PBE0": 4.22, "HISS": 4.04, "HSE06, relaxed": 3.08}, "calculated_static_permittivity_in_the_correction": 11.8, "charges": [{"charge": "+1", "starting_structures": "26", "hydrogen_is": "H on metal", "hydrogen": [{"nearest_O_Å": 2.492, "its_metals": "Ga at 1.64 Å (3 O), Ga at 1.79 Å (4 O)", "Bader_charge_e": -0.44}], "from_the_chosen_site_Å": 0.41, "film's_change": {"furthest_move": "In by 0.54 Å", "move_over_0.5_Å": "2 In and 2 Ga", "bonds_broken": "1 Ga–O", "bonds_made": "2 In–O and 2 Ga–O"}, "atoms_within_3.5_Å_xyz": "H 0.00 0.00 0.00; Ga 0.85 -1.15 -0.81; Ga -1.12 1.13 0.82; O -2.12 -0.43 1.24; O 1.58 1.49 -1.60; O 0.39 -2.77 0.01; O 0.24 2.76 0.48; O 1.25 0.59 2.50; O 0.54 -1.26 -2.57; O 2.67 -1.03 -0.66; In -1.25 -2.37 1.32; O -2.19 2.18 -0.27; O -1.09 1.93 2.52; O -0.99 0.99 -3.05; Ga 3.22 0.73 -1.05", "H's_wavenumbers_cm⁻¹": [1738, 752, 580], "formation_energy_eV": {"r²SCAN": 4.02, "HSE06": 4.21, "DD-PBE0": 4.81, "HISS": 5.03, "HSE06, relaxed": 4.25}, "of_which_the_images'_correction_in_r²SCAN_eV": 0.12, "a_lower_form_one_hop_away": {"hop": "from H on metal to a hydroxyl", "barrier_in_r²SCAN_eV": 1.49, "formation_energy_eV": {"r²SCAN": 3.91, "HSE06": 3.98, "DD-PBE0": 4.58, "HISS": 4.81, "HSE06, relaxed": 4.01}}, "to_add_for_a_free_energy_eV": {"for its O, against 0.2 bar of O₂": {"100 °C": -0.39}, "for its H, against 0.05 bar of H₂": {"100 °C": 0.3}, "note": "Those two gases can't be in equilibrium together. In H₂, water sets a far lower potential for O, which wasn't calculated."}}, {"charge": "0", "starting_structures": "12, of which 6 gave electrons to the conduction band", "hydrogen_is": "H on metal", "hydrogen": [{"nearest_O_Å": 2.366, "its_metals": "Ga at 1.61 Å (3 O), In at 2.33 Å (4 O)", "Bader_charge_e": -0.45}], "trapped_electrons": {"of_the_highest_filled_level": "In with 4 O has 30% (and gains 0.50 e), In with 5 O has 8% (and gains 0.10 e)", "closest_of_those_metals": "In–In at 3.04 Å, against 3.45 in the perfect film"}, "has_settled_at_another_O_site": {"its_metals_(and_how_many_O_each_has)": "Ga at 1.91 Å (4 O), Ga at 1.97 Å (5 O), In at 2.16 Å (5 O)", "Bader_charge_e": -1.32, "electron's_potential_energy_over_the_mean_at_O_eV": 0.29}, "from_the_chosen_site_Å": 1.29, "film's_change": {"furthest_move": "O by 2.59 Å", "move_over_0.5_Å": "4 O and 1 Ga", "bonds_broken": "1 In–O and 4 Ga–O", "bonds_made": "3 In–O and 4 Ga–O"}, "trapped_electrons'_Kohn–Sham_level_eV": {"r²SCAN": -0.5, "HSE06": -1.07, "DD-PBE0": -2.1, "HISS": -1.62, "HSE06, relaxed": -1.07}, "formation_energy_eV": {"r²SCAN": 5.34, "HSE06": 5.22, "DD-PBE0": 5.29, "HISS": 5.6, "HSE06, relaxed": 5.21}}, {"charge": "−1", "starting_structures": "62, of which 24 gave electrons to the conduction band, 3 went to another place or bonding and 2 trapped their charge elsewhere in the film", "hydrogen_is": "H on metal", "hydrogen": [{"nearest_O_Å": 2.624, "its_metals": "Ga at 1.54 Å (3 O), In at 2.43 Å (3 O)", "Bader_charge_e": -0.4}], "trapped_electrons": {"of_the_highest_filled_level": "In with 3 O has 17% (and gains 0.65 e), Ga with 3 O has 17% (and gains 0.58 e)", "closest_of_those_metals": "In–Ga at 2.48 Å, against 2.93 in the perfect film"}, "from_the_chosen_site_Å": 0.69, "film's_change": {"furthest_move": "O by 1.30 Å", "move_over_0.5_Å": "1 O and 3 Ga", "bonds_broken": "1 In–O and 2 Ga–O", "bonds_made": "1 Ga–O"}, "atoms_within_3.5_Å_xyz": "H 0.00 0.00 0.00; Ga -1.21 0.71 0.62; In -0.96 -2.21 0.29; O 0.58 2.56 0.13; O -2.23 -0.83 1.25; O 1.62 0.35 2.24; Ga 0.92 -2.30 -1.32; O 1.67 1.03 -2.01; O -2.07 1.84 -0.56; O -0.94 1.71 2.16; Ga 0.69 -0.94 3.07; O 2.70 -1.74 -1.07; Ga 0.54 2.73 1.94; Ga 3.11 0.04 -1.45; Ga -0.81 3.21 -0.97; O 0.15 -2.59 2.31; Ga 2.16 2.54 -1.03", "H's_wavenumbers_cm⁻¹": [2035, 818, 528], "trapped_electrons'_Kohn–Sham_level_eV": {"r²SCAN": -1.12, "HSE06": -1.85, "DD-PBE0": -2.92, "HISS": -2.52, "HSE06, relaxed": -1.88}, "formation_energy_eV": {"r²SCAN": 4.63, "HSE06": 4.16, "DD-PBE0": 3.69, "HISS": 3.97, "HSE06, relaxed": 4.13}, "of_which_the_images'_correction_in_r²SCAN_eV": 0.1, "to_add_for_a_free_energy_eV": {"for its O, against 0.2 bar of O₂": {"100 °C": -0.39}, "for its H, against 0.05 bar of H₂": {"100 °C": 0.32}, "note": "Those two gases can't be in equilibrium together. In H₂, water sets a far lower potential for O, which wasn't calculated."}}], "level_(+1/−1)_from_the_conduction_edge_eV": {"r²SCAN": 0.31, "HSE06": -0.03, "DD-PBE0": -0.56, "HISS": -0.53, "HSE06, relaxed": -0.06}, "that_level_with_the_lower_forms_one_hop_away_eV": {"r²SCAN": 0.36, "HSE06": 0.09, "DD-PBE0": -0.44, "HISS": -0.42, "HSE06, relaxed": 0.06}, "stable_charge_at_the_conduction_edge,_before_any_hop": {"r²SCAN": "+1", "HSE06": "−1", "DD-PBE0": "−1", "HISS": "−1", "HSE06, relaxed": "−1"}, "those_methods_agree_on_it": false, "formation_energy_of_this_site's_vacancy_with_no_H,_before_any_settling_elsewhere,_by_charge_eV": {"+2": {"r²SCAN": 5.66, "HSE06": 5.95, "DD-PBE0": 7.05, "HISS": 7.22, "HSE06, relaxed": 6.01}, "0": {"r²SCAN": 4.17, "HSE06": 4.07, "DD-PBE0": 4.21, "HISS": 4.62, "HSE06, relaxed": 4.07}}, "energy_of_filling_it_from_H₂,_for_each_H,_with_electrons_at_the_conduction_edge_eV": {"from charge 0 to +1": {"r²SCAN": -0.15, "HSE06": 0.14, "DD-PBE0": 0.59, "HISS": 0.41, "HSE06, relaxed": 0.17}, "from charge +2 to +1": {"r²SCAN": -1.64, "HSE06": -1.73, "DD-PBE0": -2.24, "HISS": -2.19, "HSE06, relaxed": -1.77}}, "repeats": [{"method": "Exact exchange with RPA correlation in our DFT code, on r²SCAN's orbitals, with a screening cutoff of 200 eV and at the same k-point and structures. The program warns of so coarse a mesh, but in one InGaZnO₄ cell a 2×2×2 one moved a level and two barriers by under 0.01 eV (about 1% of a barrier). The gap and the edge are G₀W₀'s, on r²SCAN, with a 2×2×2 mesh and a screening cutoff of 100 eV, and the images' correction is r²SCAN's.", "cell's_gap_eV": 3.54, "level_(+1/−1)_from_the_conduction_edge_eV": -0.46}], "notes": ["At charge 0, in r²SCAN, the highest filled level lies over the conduction edge or within 0.6 eV of it, so in a larger cell the band may take its electrons.", "In HSE06 and relaxed HSE06, the other charge is the stable one after that hop."], "note_on_the_runs": "A run of rough relaxations has up to four, with the time of all and the steps of the longest.", "run_times": ["rough r²SCAN relaxations of a search, in our DFT code, 51 runs (180 atoms): 127 to 2,397 s each on 4 vCPUs (AMD EPYC, Intel Xeon).", "relaxations with a learned potential, and not DFT, 2 runs (180 atoms): 7 s each on one shared H100.", "r²SCAN relaxation and single point, in our DFT code, 4 runs (180 atoms): 199 to 702 s each on 8 vCPUs (AMD EPYC, Intel Xeon).", "single points in HSE06, DD-PBE0, HISS, with the search for lower states, in our DFT code, 4 runs (180 atoms): 41 to 120 s each on one H100.", "HSE06 relaxation and single point, in our DFT code, 4 runs (180 atoms): 26 to 58 s each on one H100.", "r²SCAN force constants by finite differences, in our DFT code, 3 runs (180 atoms): 179 to 413 s each on 8 vCPUs (AMD EPYC, Intel Xeon).", "the molecule O₂ in each method, in our DFT code (2 atoms): 52 s on one H200.", "the molecule H₂ in each method, in our DFT code (2 atoms): 52 s on one H200.", "single point with r²SCAN, then GW, in our DFT code (180 atoms): 38 s on one H100.", "single point with r²SCAN, then the RPA, in our DFT code, 2 runs (180 atoms): 93 to 95 s each on one H100.", "rough r²SCAN relaxations of a search, in our DFT code (180 atoms): 34 s on 8 vCPUs (AMD EPYC).", "single points in r²SCAN, HSE06, DD-PBE0, HISS, with the search for lower states, in our DFT code (180 atoms): 133 s on one H100.", "single points in HSE06, with the search for lower states, in our DFT code (180 atoms): 40 s on one H100."]}